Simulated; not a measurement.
{"formula": "BaMoCl6", "space_group": "R-3", "property": "Bader charges", "method": {"name": "r²SCAN+U+rVV10 (U = 2.7 eV on Mo), with Bader's analysis of the density", "program": "our DFT code", "known_error": "In our tests on over 100 crystals, our DFT code's and VASP's mean charges of an element differed by 0.01 e in the median, and by about 0.3 e at most, in perchlorates, where our DFT code's match a calculation with all the electrons."}, "notes": ["A Bader charge is not an oxidation state: in a salt it's usually smaller, and in an alloy it also counts how the atoms share the space.", "Our own script averages the atoms' charges, and gives any maximum of the density on a bond between two like atoms of a non-metal or metalloid to those atoms.", "The remaining notes are on the crystal's structure and ground state.", "r²SCAN+U+rVV10 can choose the wrong magnetic order, or give one to a crystal that really has none."], "caution": "The crystal's structure or ground state is in some doubt; see the notes after the results.", "values": {"mean_charges_e": {"Ba": 1.67, "Mo": 2.02, "Cl": -0.61}, "mean_basin_volumes_Å3": {"Ba": 28.5, "Mo": 12.3, "Cl": 30.6}}, "structure": {"cell": {"a": 6.554, "c": 18.156}, "sites": [["Ba", "3a", 0, 0, 0], ["Mo", "3b", 0, 0, 0.5], ["Cl", "18f", 0.0067, 0.4055, 0.091]], "relaxed_in": "r²SCAN+U+rVV10 (U = 2.7 eV on Mo)", "starting_structure": "a calculated one from the Alexandria database"}, "ground_state": {"method": "r²SCAN+U+rVV10", "program": "our DFT code", "energy_above_hull_meV_per_atom": 48, "magnetic_order": "ferromagnetic"}, "notes_on_the_results": {"notes": ["The remaining notes are on the crystal's structure and ground state.", "The gap in r²SCAN+U+rVV10 may be too narrow, but a U on Mo or W can also open a gap in a crystal that is really a metal."]}, "run_times": {"this_property": ["Our DFT code, r²SCAN+U+rVV10 single point with Bader charges (8 atoms, 200 k-points, spin-polarised): 17 s on 16 vCPUs (Intel Xeon)."]}}